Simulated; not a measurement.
{"formula": "CaSb2F8", "space_group": "C2/m", "property": "surface energy and band edges", "of": {"face": "(0 0 1)", "termination": "Sb, with F at 0.12 Å beneath it as cut"}, "method": {"name": "r²SCAN+rVV10 on a slab, with HSE06 for the band edges that are marked so", "program": "dft", "known_error": "In our tests on ten faces, ionisation energies were on average 0.4 eV off in HSE06 and 0.8 in r²SCAN, and up to 1.1 and 1.7 too low (MgO), and seven faces' affinities 0.3 and 0.4 eV off on average, and up to 0.9 and 1.2; the surface energy is untested."}, "notes": ["Layers, chains or molecules can stay where the learned potential left them, with forces under the limit, so the outer atoms' moves are unsure.", "The cut breaks no bond between nearest neighbours.", "The slab is bare and stoichiometric. A learned potential (PET-OMat) chose its cut and starting positions, from which r²SCAN+rVV10 relaxed it, with its middle held. A reconstruction may have been missed.", "The values leave out spin–orbit coupling.", "The remaining notes are on the crystal's structure and ground state.", "The gap of a halide in r²SCAN+rVV10 is typically 25 to 35% too narrow, by our tests."], "values": {"surface_energy_J_per_m2": 0.2, "cleavage_energy_meV_per_A2": 24.4, "ionisation_energy_eV": 6.98, "electron_affinity_eV": 2.01, "ionisation_energy_hse06_eV": 7.49, "electron_affinity_hse06_eV": 1.67, "gap_at_face_eV": 4.97, "tensile_surface_stress_averaged_over_directions_N_per_m": 0.0, "outer_atoms_move_out_from_slab_middle_A": {"Sb": -0.06}}, "structure": {"cell": {"a": 9.615, "b": 7.192, "c": 5.158, "beta": 106.9}, "sites": [["Ca", "2a", 0, 0, 0], ["Sb", "4i", 0.3389, 0, 0.6805], ["F", "4i", 0.1377, 0, 0.7041], ["F", "4i", 0.3891, 0, 0.0806], ["F", "8j", 0.1554, 0.2121, 0.2395]], "relaxed_in": "r²SCAN+rVV10", "starting_structure": "a calculated one from the Alexandria database", "slab": {"atoms": 55, "thickness_A": 24.7, "surface_cell": {"a": 6.0, "b": 6.0, "gamma": 106.4}}}, "ground_state": {"method": "r²SCAN+rVV10", "program": "dft", "energy_above_hull_meV_per_atom": 23, "magnetic_order": "none"}, "run_times": {"this_property": ["The learned potential PET-OMat, first guess at the structure, which DFT may not use (11 atoms): 14 s on 4 vCPUs (AMD EPYC).", "The learned potential PET-OMat, screening and relaxations of candidate slabs, 3 runs (at most 128 atoms): from 90 s (1 face) to 10 min (13 faces) on 16 vCPUs (AMD EPYC), summing to 14 min.", "r²SCAN+rVV10 relaxation in a fixed cell (33 atoms, 9 k-points, cell with vacuum, 6 steps): 51 s on 4 vCPUs (Intel Xeon Platinum 8259CL).", "r²SCAN+rVV10 single point, 2 runs: 6 s (11 atoms, 80 k-points) and 20 s (33 atoms, 16 k-points, cell with vacuum) on 4 vCPUs.", "r²SCAN+rVV10 relaxation in a fixed cell, 9 runs (cell with vacuum): from 16 s (33 atoms, 9 k-points, 6 steps) to 35 s (55 atoms, 9 k-points, 9 steps) on 16 vCPUs, summing to 3.7 min.", "r²SCAN+rVV10 single point, 9 runs (cell with vacuum): from 8 s (33 atoms, 9 k-points) to 20 s (55 atoms, 16 k-points) on 16 vCPUs (AMD EPYC), summing to 2.0 min.", "r²SCAN+rVV10 single point, 7 runs: from 17 s (22 atoms, 6 k-points, cell with vacuum) to 59 s (33 atoms, 4 k-points, cell with vacuum) on 4 vCPUs, summing to 3.9 min.", "r²SCAN+rVV10 single point with band energies, 5 runs (cell with vacuum): from 26 s (55 atoms, 16 k-points, bands at 13 k-points) to 35 s (55 atoms, 9 k-points, bands at 13 k-points) on 16 vCPUs (AMD EPYC), summing to 2.6 min.", "r²SCAN+rVV10 single point with band energies, 2 runs (11 atoms, bands at 1 k-point): 7 s (36 k-points) and 7 s (45 k-points) on 4 vCPUs (AMD EPYC).", "HSE06 single point with band energies (11 atoms, 36 k-points, bands at 3 k-points): 15 s on 16 vCPUs (AMD EPYC).", "HSE06 single point, 5 runs (cell with vacuum): from 20 s (33 atoms, 4 k-points) to 32 s (22 atoms, 6 k-points) on 16 vCPUs (AMD EPYC), summing to 2.1 min.", "Together these used 7.0 vCPU-hours.", "These runs were for 5 cuts of its faces together."]}}